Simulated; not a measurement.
{"formula": "C13H10N2O6S", "space_group": "P-1", "property": "relaxed structure and formation energy", "method": {"name": "r²SCAN+rVV10", "program": "dft", "known_error": "On molecular and organic crystals with hydrogen in our tests, none with a Hubbard U, it put 14 formation energies 0.1 eV per atom below their measured enthalpies, and made volumes 5% too small, on average. Its competing phases and elements may have used any of our builds. Put on one zero, their energies agreed within 0.13 meV per atom in nine of ten, but about one magnetic run in fifty ended in another state."}, "notes": ["The hull is built from a list of measured and predicted phases of these elements, in the same method. Most of those were relaxed by a learned potential and then loosely by DFT, which in a few left the potential's cell as it was.", "The formation energy leaves out zero-point energy, which matters with so much hydrogen, and in our tests those of compounds rich in N–H bonds lay 0.06 to 0.19 eV per atom below their measured enthalpies.", "The cohesive energy is relative to free atoms, and not to free molecules.", "An organic compound can lie far above the hull and still keep, since its bonds change only over high barriers.", "The groups are judged by their atoms' distances, and leave out bonds to metals.", "A label such as C1 counts that element's sites, in the structure's order.", "The formation energy is relative to graphite, H₂ molecules, O₂ molecules, N₂ molecules and orthorhombic S₈.", "Our list of phases has no other structure of this formula, so none was compared.", "In a crystal of molecules, the gap in r²SCAN+rVV10 was typically 35 to 45% narrower than by G₀W₀ in our tests."], "values": {"formation_energy_eV_per_atom": -0.266, "energy_above_hull_meV_per_atom": 337, "cohesive_energy_eV_per_atom": 5.06, "band_gap_eV": 2.03, "gap_is_direct": false, "least_direct_gap_eV": 2.04, "density_g_per_cm3": 1.73, "volume_Å3_per_atom": 9.65, "magnetic_order": "none", "covalent_groups_of_non_metals_per_formula_unit": {"C13H10N2O6S": 1}, "dimensions_of_bonding": 0, "is_polar": false, "nearest_neighbours_Å": {"H–O": 1.01, "H–N": 1.03, "C–H": 1.08, "O–N": 1.22, "C–O": 1.25, "C–C": 1.38, "O–S": 1.44}, "neighbours": {"C1, C4, C5, C6, C9, C10, C11 and C12": "1 H at 1.08 Å and 2 C at 1.38 to 1.40 Å (C–C–C 118 to 121°)", "C2 and C13": "2 C at 1.39 to 1.41 Å and 1 N at 1.40 to 1.47 Å", "C3": "3 C (1 at 1.40, 1 at 1.41 and 1 at 1.47 Å)", "C7": "2 O at 1.25 and 1.31 Å (122° apart) and 1 C at 1.47 Å", "C8": "2 C at 1.39 Å (122° apart) and 1 S at 1.77 Å", "H1, H2, H4, H5, H6, H7, H8 and H10": "1 C at 1.08 Å", "H3": "1 N at 1.03 Å, facing 1 O at 1.76 Å (N–H···O 140°)", "H9": "1 O at 1.01 Å, facing 1 O at 1.62 Å (O–H···O 175°)", "O1 and O3": "1 S at 1.44 Å", "O2 and O6": "1 N at 1.22 to 1.23 Å", "O4": "1 C at 1.25 Å", "O5": "1 H at 1.01 Å and 1 C at 1.31 Å", "N1": "1 H at 1.03 Å, 1 C at 1.40 Å and 1 S at 1.64 Å (C–N–S 126°)", "N2": "2 O at 1.22 and 1.23 Å (124° apart) and 1 C at 1.47 Å", "S": "2 O at 1.44 Å (121° apart), 1 N at 1.64 Å and 1 C at 1.77 Å"}, "lowest_mixture_of_other_formulas": [{"formula": "NH4HCO3", "space_group": "Pccn", "share_of_atoms": 0.625, "formation_energy_eV_per_atom": -0.965, "structure_is_from": "the Materials Project"}, {"formula": "C", "share_of_atoms": 0.344}, {"formula": "S", "share_of_atoms": 0.031}], "energy_above_that_mixture_meV_per_atom": 337}, "structure": {"cell": {"a": 6.848, "b": 9.681, "c": 9.886, "alpha": 102.15, "beta": 100.42, "gamma": 98.68}, "sites": [["C", "2i", 0.0138, 0.0587, 0.3199], ["C", "2i", 0.0545, 0.2816, 0.4974], ["C", "2i", 0.0605, 0.8565, 0.5759], ["C", "2i", 0.1975, 0.1058, 0.2894], ["C", "2i", 0.1983, 0.3044, 0.9172], ["C", "2i", 0.2367, 0.3306, 0.4624], ["C", "2i", 0.2527, 0.9155, 0.5442], ["C", "2i", 0.2781, 0.388, 0.834], ["C", "2i", 0.308, 0.2429, 0.3602], ["C", "2i", 0.3195, 0.228, 0.9876], ["C", "2i", 0.4005, 0.6797, 0.1099], ["C", "2i", 0.4781, 0.3974, 0.8202], ["C", "2i", 0.4819, 0.7629, 0.0278], ["H", "2i", 0.0763, 0.0461, 0.7362], ["H", "2i", 0.0446, 0.3004, 0.9305], ["H", "2i", 0.1532, 0.6846, 0.3828], ["H", "2i", 0.2541, 0.0367, 0.2106], ["H", "2i", 0.2602, 0.1623, 0.0524], ["H", "2i", 0.2438, 0.6716, 0.1165], ["H", "2i", 0.3203, 0.4384, 0.5149], ["H", "2i", 0.4508, 0.2819, 0.3352], ["H", "2i", 0.4647, 0.0817, 0.5876], ["H", "2i", 0.4595, 0.5333, 0.2407], ["O", "2i", 0.0249, 0.4769, 0.1718], ["O", "2i", 0.1902, 0.8543, 0.9856], ["O", "2i", 0.2477, 0.5925, 0.7047], ["O", "2i", 0.3298, 0.8483, 0.4523], ["O", "2i", 0.3382, 0.0463, 0.6186], ["O", "2i", 0.4157, 0.8979, 0.8645], ["N", "2i", 0.0192, 0.6334, 0.3978], ["N", "2i", 0.353, 0.8438, 0.9535], ["S", "2i", 0.1188, 0.4842, 0.7448]], "relaxed_in": "r²SCAN+rVV10", "before_relaxation": {"source": "a measured one from the Crystallography Open Database", "space_group": "P-1", "cell": {"a": 6.914, "b": 10.064, "c": 10.153, "alpha": 102.15, "beta": 100.95, "gamma": 99.75}, "sites": [["C", "2i", 0.0083, 0.0673, 0.3224], ["C", "2i", 0.0543, 0.2807, 0.4981], ["C", "2i", 0.0614, 0.8532, 0.5735], ["C", "2i", 0.188, 0.1162, 0.291], ["C", "2i", 0.2009, 0.3054, 0.9116], ["C", "2i", 0.2329, 0.3303, 0.4623], ["C", "2i", 0.2521, 0.9132, 0.5422], ["C", "2i", 0.2809, 0.3849, 0.83], ["C", "2i", 0.2993, 0.248, 0.3609], ["C", "2i", 0.3196, 0.2322, 0.9806], ["C", "2i", 0.403, 0.6794, 0.1127], ["C", "2i", 0.4785, 0.3946, 0.8185], ["C", "2i", 0.4848, 0.7587, 0.0335], ["H", "2i", 0.0684, 0.0204, 0.7267], ["H", "2i", 0.0684, 0.3015, 0.9197], ["H", "2i", 0.1294, 0.6762, 0.3886], ["H", "2i", 0.234, 0.0609, 0.2233], ["H", "2i", 0.2685, 0.1781, 0.0352], ["H", "2i", 0.2702, 0.6755, 0.1199], ["H", "2i", 0.308, 0.4197, 0.5072], ["H", "2i", 0.4202, 0.2816, 0.3395], ["H", "2i", 0.4436, 0.0666, 0.5958], ["H", "2i", 0.4688, 0.5501, 0.2346], ["O", "2i", 0.015, 0.4852, 0.1784], ["O", "2i", 0.2006, 0.8504, 0.9946], ["O", "2i", 0.2542, 0.5801, 0.7025], ["O", "2i", 0.3253, 0.8523, 0.4512], ["O", "2i", 0.339, 0.0394, 0.6183], ["O", "2i", 0.4194, 0.8869, 0.8722], ["N", "2i", 0.015, 0.6377, 0.3973], ["N", "2i", 0.3584, 0.8376, 0.9608], ["S", "2i", 0.1245, 0.4763, 0.741]]}}, "measured": ["Measured at 301 K: a = 6.914 Å, b = 10.064 Å, c = 10.153 Å, α = 102.15°, β = 100.95° and γ = 99.75° (Acta Crystallographica C, 2019; COD 2021692). The relaxed volume is 6.6% smaller. In the measured cell, the relaxed fractional coordinates put every atom but H within 0.16 Å of its measured place, and every H within 0.32 Å. A measured place of H is often rough, above all where it was found with X-rays, which hardly see H and put it too near the atom that it is bonded to."], "notes_on_the_results": {"notes": ["DFT reaches this structure both by itself and after a learned potential has taken the relaxation's first steps. No distortion of lower symmetry was looked for, except any that an order of spins or orbitals brings, so the crystal may be unstable against one.", "Its volume ends 7% smaller than in the measured structure from which it began. The calculation leaves out thermal and zero-point expansion.", "The strongest bonds, judged by their lengths, form separate C₁₃H₁₀O₆N₂S groups, and the shortest contact between those is H–O at 1.62 Å. Between atoms other than H it is O–O at 2.62 Å.", "No moments survive from a start with parallel spins.", "The band gap is indirect, from the zone-boundary point k = (0.5, 0, 0) to the zone-boundary point k = (0, 0, 0.5). The least direct gap lies at Γ. Here k is in the reciprocal axes of the conventional cell."]}, "run_times": {"relaxation_and_ground_state": ["The learned potential PET-MAD, first guess at the structure, which DFT may not use (64 atoms): 47 s on 4 vCPUs (AMD EPYC).", "r²SCAN+rVV10 single point, 2 runs (64 atoms, 16 k-points, spin-polarised): 24 to 25 s each on 16 vCPUs (Intel Xeon).", "r²SCAN+rVV10 relaxation, 4 runs (64 atoms): from 11 s (24 k-points, 2 steps) to 64 s (16 k-points, 14 steps) on 16 vCPUs, summing to 2.4 min.", "r²SCAN+rVV10 single point with band energies, 2 runs (64 atoms, 24 k-points): 15 s (bands at 36 k-points) and 37 s (bands at 77 k-points) on 16 vCPUs.", "Together these used 68 vCPU-minutes."]}}